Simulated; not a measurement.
{"fragment": "Mo(C6H6)(CO)", "formula": "MoC7H6O", "abbreviations": {"C6H6": "benzene, C6H6"}, "face": "Mo(110)", "about": "Part of a network of reactions for the thermal atomic layer deposition of Mo on itself. The slab was cut from the crystal at rev-vdW-DF2's lattice (a = 3.149 Å), and is 6.7 Å thick, with its lowest 50% of atoms held. In rev-vdW-DF2's tests of this slab with Cl, CO and an adatom, a finer k-mesh than the energies' moved an energy of adsorption by up to 0.03 eV (1.5%), a wider cell (where the site was the same) by 0.02 eV (0.8%), and more held layers by 0.02 eV (0.9%), where the percentages are of those energies' mean size. ", "method": "Plane-wave PAW DFT. rev-vdW-DF2 made the structures and vibrations, from starts that learned potentials proposed, and r²SCAN+rVV10, optB88-vdW and RPBE are single points on those structures. optB88-vdW is close kin to rev-vdW-DF2, so their agreement shows little, and RPBE has no dispersion, so it binds large fragments too weakly. A star marks what is adsorbed. Each fragment is alone in its cell on a clean face, where a film that grows is crowded and rough. Energies are electronic, with no zero-point energy unless they say so. The slab is Mo64, with its lowest 32 atoms held, in a cell of 1.12 nm² by 25 Å, with a dipole correction. Its k-mesh is 2×2 shifted for structures and 3×3 for energies, which are extrapolated from a Gaussian smearing of 0.2 eV. Each energy had a search for lower electronic states. rev-vdW-DF2's also tested for a magnet, and the other methods have spin only where it found one. Free molecules and solids were relaxed in rev-vdW-DF2 too, in cells and meshes of their own, and each method has one cutoff for them and the slab. Atoms count as bonded within 1.22 times the sum of their covalent radii plus 0.1 Å, and hollows of different stacking aren't told apart. Wavenumbers are with the slab held still, so by the reduced mass the stretch of a bond to one of its atoms is too low, by up to about half where that atom is much the lighter.", "search": "The learned potential PET-MAD relaxed 112 starts, which were made by docking it at random sites. It then tried 96 changes to the lowest. Another learned potential relaxed 144 more starts. DFT relaxed 6 of the proposed structures. Its state came from none of those searches' starts, but from a second search or a saddle's descent.", "known_errors": ["Against 9 binding energies of H, O and small molecules on Ru, Rh and Ir, derived from measurements, the mean absolute error was 0.33 eV (29% of the mean size) in rev-vdW-DF2, 0.49 (43%) in r²SCAN+rVV10, 0.33 (29%) in optB88-vdW and 0.29 (25%) in RPBE. In rev-vdW-DF2, all of them were too strong. RPBE's error is mostly that of NH₃ and two alkanes, which it binds too weakly or not at all. In rev-vdW-DF2, 7 differences between them of over 0.2 eV (0.61 on average) were 25% off, and 100% had the right sign. So rev-vdW-DF2 missed our pass mark (0.2 eV and 25%, with differences under 50% off and 85% right in sign). Trends between faces are barely tested. No measured case had a halogen, a precursor or a large ligand, or was on Mo or a compound.", "In all 26 whole reactions that were checked against tabulated enthalpies (of metal halides, carbonyls and RuO₄), all four methods put the way from the gaseous precursor to the film too far uphill, by a mean 1.6 to 1.9 eV a molecule (47% to 57% of the mean size). Their spread doesn't show this error, and how it's shared among the steps is unknown.", "A random 75 early fragments were searched again, about three times as hard and from another seed. In rev-vdW-DF2 that found a state over 0.1 eV lower (3% of a mean formation energy) in 6 of them, by at most 0.8 eV. The larger ones among them had had about 50 to 65 starts on PET-MAD, where later ones have 112."], "first_starts_that_became_something_else_on_PET-MAD": {"Mo(CHCHCHCCHCH)(CO)* + H*": 1, "Mo(cyclo[C(CH)(O)CHCHCHCHCH])*": 1}, "formation_energy_eV": {"reaction": "Mo(solid) + 7 CH4(g) + H2O(g) → Mo(C6H6)(CO)* + 12 H2(g)", "rev-vdW-DF2": 5.1, "r²SCAN+rVV10": 5.89, "optB88-vdW": 5.17, "RPBE": 7.97, "range": "2.87 eV, 48% of their mean size (0.79 eV without RPBE)", "signs": "agree"}, "in_rev-vdW-DF2": {"bonded": "Mo to 4 Mo; C to 1 Mo (×3); C to 2 Mo (×3); C to 3 Mo; O to 1 Mo", "bonds_to_the_slab_Å": {"Mo1–Mo(s)": [2.43, 2.49, 2.86, 2.96], "C2–Mo(s)": [2.24], "C4–Mo(s)": [2.49, 2.57], "C6–Mo(s)": [2.2], "C8–Mo(s)": [2.48, 2.58], "C10–Mo(s)": [2.17], "C12–Mo(s)": [2.49, 2.57], "C14–Mo(s)": [2.13, 2.3, 2.34], "O15–Mo(s)": [2.1]}, "own_bonds_Å": {"C2–C4": 1.46, "C4–C6": 1.45, "C6–C8": 1.44, "Mo1–C10": 2.43, "C8–C10": 1.48, "Mo1–H11": 2.09, "C10–H11": 1.14, "C2–C12": 1.44, "C10–C12": 1.48, "Mo1–C14": 2.1, "C14–O15": 1.32}, "bader_charge_e": -1.97, "bader_charges_e": {"Mo1": 0.39, "C2": -0.18, "C4": -0.23, "C6": -0.18, "C8": -0.21, "C10": -0.3, "C12": -0.19, "C14": -0.15, "O15": -1.08}, "work_function_eV": {"clean": 4.84, "with_it": 4.11}, "d_band_centre_of_the_bonded_atoms_when_clean_eV": -0.21, "largest_move_of_a_slab_atom_Å": 0.18, "wavenumbers_cm-1": "86 123 140 157 190 195 208 240 248 273 315 372 389 433 484 529 538 545 609 666 698 811 824 844 862 879 904 959 1007 1058 1071 1095 1152 1213 1247 1309 1326 1342 1373 2466 2838 2963 3016 3070 3084", "poses_and_their_eV_above_it_on_the_structures_mesh": [["Mo to 4 Mo; C to 1 Mo (×3); C to 2 Mo (×3); C to 3 Mo; O to 1 Mo", 0.0], ["Mo to 4 Mo; C to 1 Mo (×3); C to 3 Mo (×2); C to 2 Mo; O to 2 Mo", 0.41], ["Mo to 4 Mo; C to 2 Mo (×3); C to 1 Mo (×3); C to 3 Mo; O to 2 Mo", 0.52], ["Mo to 4 Mo; C to 3 Mo; O to 2 Mo", 0.64]], "structure_Å": "Mo1 0.00 0.00 1.93; C2 3.20 -3.52 2.28; H3 3.18 -4.50 2.76; C4 4.48 -2.85 2.07; H5 5.38 -3.44 2.33; C6 4.59 -1.42 2.29; H7 5.50 -0.99 2.73; C8 3.39 -0.63 2.19; H9 3.46 0.42 2.51; C10 2.05 -1.25 2.33; H11 1.44 -0.81 3.20; C12 2.00 -2.73 2.24; H13 1.08 -3.19 2.60; C14 -2.07 -0.08 1.58; O15 -3.11 -0.65 2.15; Mo(s) -0.81 -1.25 0.01; Mo(s) -1.83 1.42 0.08; Mo(s) 1.90 -1.21 0.16; Mo(s) 0.91 1.38 0.06; Mo(s) 2.76 -3.73 0.09; Mo(s) 4.60 -1.20 0.10; Mo(s) 5.56 -3.77 0.02; Mo(s) -3.51 -1.14 0.16"}, "notes_on_the_results": {"doubts": ["It has a ring that lies on the slab, and holds its Mo by only one carbon, so it's well on the way to splitting."]}, "run_times": ["a search for a fragment's poses with the learned potential PET-MAD (79 atoms): 627 s on 16 vCPUs (AMD EPYC).", "relaxations with a learned potential, and not DFT (79 atoms): 24 s on one shared H100.", "rev-vdW-DF2 relaxation of a slab, 7 runs (64 to 79 atoms): 29 to 478 s each on 16 vCPUs (AMD EPYC).", "rev-vdW-DF2 single point on a slab, with a search for lower electronic states, 3 runs (64 to 79 atoms): 20 to 501 s each on 16 vCPUs (AMD EPYC).", "r²SCAN+rVV10 single point on a slab, with a search for lower electronic states, 2 runs (64 to 79 atoms): 166 to 220 s each on 16 vCPUs (AMD EPYC).", "optB88-vdW single point on a slab, with a search for lower electronic states, 2 runs (64 to 79 atoms): 41 to 75 s each on 16 vCPUs (AMD EPYC).", "RPBE single point on a slab, with a search for lower electronic states, 2 runs (64 to 79 atoms): 45 to 83 s each on 16 vCPUs (AMD EPYC).", "rev-vdW-DF2 force constants of an adsorbate by finite differences in the DFT code, 3 runs (79 atoms): 650 to 860 s each on 16 vCPUs (AMD EPYC)."]}